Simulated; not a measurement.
{"formula": "NiPtF6", "space_group": "Fm-3m", "property": "magnetic ordering temperature, exchange couplings and magnons", "method": {"name": "r²SCAN+U (U = 2.4 eV on Ni) fit to collinear orders' energies, with a classical Monte Carlo", "program": "The DFT code and UppASD 6.0.2", "known_error": "On oxides and fluorides with a U it was mostly too low, and came within a quarter of the measured ordering temperature for 7 of 9 in our first test but only 1 of 11 in a second, where it gave 0.1 to 2 times the measured one, and it was far too high for a ferromagnetic iodide."}, "notes": ["The couplings are from the energies of collinear orders, with the relaxed crystal held. 10 runs were made, in cells of up to 32 atoms. The k-meshes have 16 to 36 points.", "The magnons are from linear spin-wave theory without anisotropy.", "The Curie–Weiss temperature is much rougher than an ordering temperature, and can have the wrong sign where couplings compete.", "A coupling's neighbours are the number of such pairs that an atom of its first site has, on average.", "With the same couplings, quantum spins S would have mean-field and Curie–Weiss temperatures (S + 1)/S times as large as these classical ones.", "With a U the couplings and magnons may still be too strong. Classical spins order too low, which can hide that in the temperature.", "The values leave out spin–orbit coupling.", "The remaining notes are on the crystal's structure and ground state.", "In our tests on five chlorides and bromides, the gap in r²SCAN with a U was up to 1.5 eV too narrow. We have tested no fluoride, whose gap may be several eV too narrow.", "With spin–orbit coupling a gap in r²SCAN+U is usually too narrow, so it needn't be nearer the real one than the gap without.", "r²SCAN+U can choose the wrong magnetic order, or give one to a crystal that really has none."], "caution": "The crystal's structure or ground state is in some doubt; see the notes after the results.", "values": {"neel_temperature_K": 40, "mean_field_temperature_K": 54, "curie_weiss_temperature_K": -62, "model_keeps_the_order": true, "magnon_bandwidth_meV": 15, "fastest_magnon_speed_km_per_s": 10, "mean_spins_with_what_they_induce_μB": {"Ni": 2.0}, "chief_couplings": [{"pair": "Ni–Ni", "distance_Å": 5.55, "neighbours": 12, "spins": "half opposed", "J_meV": -0.17}, {"pair": "Ni–Ni", "distance_Å": 7.84, "neighbours": 6, "spins": "opposed", "J_meV": -2.32}]}, "measured": ["Measured on NiPtF6 (LiSbF6 type, R-3): Curie-Weiss temperature 4 K."], "structure": {"cell": {"a": 7.844}, "sites": [["Ni", "4a", 0, 0, 0], ["Pt", "4b", 0.5, 0.5, 0.5], ["F", "24e", 0.2531, 0, 0]], "relaxed_in": "r²SCAN+U (U = 2.4 eV on Ni)", "starting_structure": "a calculated one from the Alexandria database"}, "ground_state": {"method": "r²SCAN+U", "program": "dft", "energy_above_hull_meV_per_atom": 91, "magnetic_order": "antiferromagnetic"}, "notes_on_the_results": {"notes": ["They are fitted to E = −Σ J e·e over pairs of unit vectors, so a positive J favours parallel spins. There are 2 couplings, out to 7.8 Å, which take in those of longer bonds. The fit misses the energies by 0.09 meV per spin, where those energies span 15 meV per spin.", "All of one atom's couplings add up to: Ni +13.9 meV. In such a sum each counts as positive where it favours this order. In the model, parallel spins lie 15 meV per spin above this order, with the structure held.", "In the model this order is stable against every small turn, so no spiral, canting or other order lies lower.", "The remaining notes are on the crystal's structure and ground state.", "The crystal lies 91 meV per atom above another structure of this formula, a measured one (COD 1536617) in space group R-3."]}, "run_times": {"this_property": ["r²SCAN+U single point, 8 runs (spin-polarised): from 13 s (16 atoms, 32 k-points) to 54 s (32 atoms, 16 k-points) on 4 vCPUs (Intel Xeon), summing to 3.4 min.", "r²SCAN+U single point, 2 runs (32 atoms, 16 k-points, spin-polarised): 9 to 15 s each on 16 vCPUs (Intel Xeon).", "UppASD, classical Heisenberg Monte Carlo temperature scan with the model's ground state and spin waves (2 spins and 18 couplings per cell, supercells of some thousands of spins): 17 s on 16 vCPUs (Intel Xeon).", "Together these used 25 vCPU-minutes."]}}